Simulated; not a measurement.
{"formula": "NiMn2Te6", "space_group": "P-31m", "property": "band gap", "method": {"name": "HSE06, without phonons or spin–orbit coupling", "program": "dft", "known_error": "In our tests HSE06 left no gap in two magnets that are measured to have one of about 1 eV or more."}, "notes": ["The calculation keeps the crystal's symmetry, so it could miss a gap that needs orbitals or charges to order, or atoms to pair.", "The remaining notes are on the crystal's structure and ground state.", "r²SCAN+rVV10 can give a metal moments that are too large, or that the real one lacks, and can choose the wrong order."], "structure": {"cell": {"a": 6.765, "c": 5.751}, "sites": [["Ni", "1a", 0, 0, 0], ["Mn", "2c", "1/3", "2/3", 0], ["Te", "6k", 0.3212, 0, 0.2485]], "relaxed_in": "r²SCAN+rVV10", "starting_structure": "a calculated one from the Alexandria database"}, "values": {"band_gap_eV": 0.0}, "ground_state": {"method": "r²SCAN+rVV10", "program": "dft", "energy_above_hull_meV_per_atom": 36, "band_gap_eV": 0.0, "band_gap_with_spin_orbit_eV": 0.0, "magnetic_order": "ferromagnetic"}, "notes_on_the_results": {"notes": ["Neither spin has a gap at the Fermi level in HSE06."]}, "run_times": {"this_property": ["HSE06 single point with band energies, 2 runs (9 atoms, 80 k-points, bands at 10 k-points, spin-polarised): 82 to 84 s each on 16 vCPUs (AMD EPYC).", "PBEsol+U single point, 6 runs (9 atoms, 12 k-points, spin-polarised): 6 to 12 s each on 4 vCPUs (AMD EPYC), summing to 57 s.", "PBEsol+U search for the lowest filling of the orbitals (9 atoms, 12 k-points, spin-polarised, light settings): 15 s on 4 vCPUs (AMD EPYC).", "Together these used 49 vCPU-minutes."]}}